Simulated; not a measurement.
{"formula": "Mg2SbN3", "space_group": "Cmc2_1", "property": "electric field gradients and quadrupole couplings", "method": {"name": "r²SCAN", "program": "dft", "known_error": "In our tests on 74 crystals, 83 quadrupole couplings of various elements lay typically 10% from the measured ones, and within 25% four times in five, though small ones can be far off."}, "notes": ["The gradients are for atoms at rest. Vzz is the tensor's principal value of largest size. A coupling is the size of eQVzz/h, for the isotope's tabulated quadrupole moment Q (Stone, IAEA, INDC(NDS)-0833, 2021). A site's number counts its element's sites in the structure's order.", "Spin–orbit coupling is left out, which can move the gradients at and beside Sb. In our tests it moved some heavy elements' by next to nothing, and Bi's in Bi₂Se₃ by over half.", "The remaining notes are on the crystal's structure and ground state.", "The gap in r²SCAN is typically 20 to 30% too narrow, by our tests."], "caution": "Some of these results are doubtful; see the notes after them.", "values": {"sites": {"Mg": {"Vzz_1e21_V_per_m2": 1.14, "asymmetry": 0.67, "isotope": "25Mg", "quadrupole_coupling_size_MHz": 5.47, "highest_NQR_line_MHz": 1.53}, "Sb": {"Vzz_1e21_V_per_m2": -16.1, "asymmetry": 0.75, "Vzz_axis": "along a", "isotope": "121Sb", "quadrupole_coupling_size_MHz": 211, "highest_NQR_line_MHz": 58.1}, "N1": {"Vzz_1e21_V_per_m2": -5.79, "asymmetry": 0.86, "isotope": "14N", "quadrupole_coupling_size_MHz": 2.86, "highest_NQR_line_MHz": 2.76}, "N2": {"Vzz_1e21_V_per_m2": 6.34, "asymmetry": 0.04, "isotope": "14N", "quadrupole_coupling_size_MHz": 3.14, "highest_NQR_line_MHz": 2.38}}}, "structure": {"cell": {"a": 10.256, "b": 5.897, "c": 5.357}, "sites": [["Mg", "8b", 0.1703, 0.1622, 0], ["Sb", "4a", 0, 0.3245, 0.4942], ["N", "4a", 0, 0.347, 0.8752], ["N", "8b", 0.1605, 0.1745, 0.3894]], "relaxed_in": "r²SCAN", "starting_structure": "a calculated one from the Materials Project"}, "ground_state": {"method": "r²SCAN", "program": "dft", "energy_above_hull_meV_per_atom": 0, "magnetic_order": "none"}, "notes_on_the_results": {"notes": ["By Löwdin's projections, Sb's p orbital along the axis of Vzz holds 0.75 electrons, and the two across it 0.73 each on average. These counts move charge from anions to cations, so they compare only between sites with like neighbours, and to about 0.03 electron. So small an imbalance says little about the gradient.", "Where the asymmetry is near 1, Vzz's sign and axis say little."]}, "run_times": {"this_property": ["r²SCAN single point with electric field gradients (12 atoms, 240 k-points): 12 s on 4 vCPUs (AMD EPYC).", "r²SCAN single point (12 atoms, 240 k-points): 13 s on 4 vCPUs (AMD EPYC).", "Together these used 1.7 vCPU-minutes."]}}